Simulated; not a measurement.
{"formula": "La2CoIrO6", "space_group": "P2_1/c", "property": "magnetic ground state among collinear orders", "method": {"name": "r²SCAN", "program": "The DFT code, and the DFT code for spin–orbit coupling, in r²SCAN's locally collinear form", "known_error": "On oxides and halides that come out as metals without a U in our tests, it told rightly whether a magnet has a net moment or is an antiferromagnet in 25 of 44, and gave moments to 32 of 38 that have no magnetic order. Its competing phases and elements may have used one too. Put on one zero, their energies agreed within 0.13 meV per atom in nine of ten, but about one magnetic run in fifty ended in another state."}, "notes": ["The moments are spins alone, and a site's is that within a sphere whose radius is about 0.4 of its atom's shortest bond. That holds only a third to three quarters of a 4d or 5d ion's spin.", "A label such as O1 counts that element's sites, in the structure's order.", "The values with spin–orbit coupling rest on a further run, with no atom moved and the spins started along c. All the others leave it out.", "The ground state's two gaps alone don't show whether spin–orbit coupling has inverted the bands.", "Without a U, r²SCAN can turn an insulating oxide or halide with moments into a metal.", "The magnetic orders were compared without spin–orbit coupling, which is strong on Ir, and can change which is lowest.", "r²SCAN can give a metal moments that are too large, or that the real one lacks, and can choose the wrong order."], "caution": "Some of these results are doubtful; see the notes after them.", "structure": {"cell": {"a": 5.496, "b": 5.803, "c": 9.506, "beta": 124.78}, "sites": [["La", "4e", 0.2328, 0.055, 0.7484], ["Co", "2a", 0, 0, 0], ["Ir", "2d", 0.5, 0, 0.5], ["O", "4e", 0.1584, 0.203, 0.4543], ["O", "4e", 0.265, 0.7043, 0.4588], ["O", "4e", 0.33, 0.0216, 0.2494]], "relaxed_in": "r²SCAN", "starting_structure": "a calculated one from the Materials Project"}, "values": {"magnetic_order": "ferromagnetic", "kind_of_order_is_decided_in_this_method": true, "net_moment_μB_per_formula_unit": 4.0, "magnetisation_T": 0.37, "site_moments_μB": {"Co": 2.61, "Ir": 0.43, "O1": 0.08, "O2": 0.09, "O3": 0.14}, "spin_polarisation_at_fermi_level_percent": -100, "whole_band_gap_of_the_insulating_spin_eV": 2.62, "with_spin_orbit": {"sizes_of_spin_moments_μB": {"Co": 2.57, "Ir": 0.26}, "net_spin_moment_μB_per_formula_unit": 3.1}, "without_it_on_the_same_k_points": {"sizes_of_spin_moments_μB": {"Co": 2.61, "Ir": 0.44}, "net_spin_moment_μB_per_formula_unit": 4.0}, "list_of_orders": [{"order": "parallel spins", "energy_meV_per_magnetic_atom": 0}, {"order": "spins opposed in none of the Co–Ir pairs at 3.90 Å, half at 4.00 Å and none of the Co–Co pairs at 5.50 Å", "energy_meV_per_magnetic_atom": 9.4}, {"order": "spins opposed in none of the Co–Ir pairs at 3.90 Å, half at 4.00 Å and all of the Co–Co pairs at 5.50 Å", "energy_meV_per_magnetic_atom": 9.5}]}, "ground_state": {"method": "r²SCAN", "program": "The DFT code, and the DFT code for spin–orbit coupling, in r²SCAN's locally collinear form", "energy_above_hull_meV_per_atom": 27}, "notes_on_the_results": {"notes": ["By their coarse meshes of k-points, the list's energies can be several meV off.", "The polarisation is averaged over about 0.1 eV, and is negative since it favours the minority spin.", "The pairs that O bridges at over 140° are Co–O–Ir at 3.90 Å (153°) and 4.00 Å (151°).", "This is the lowest state found from 19 collinear starts. The list's distances and energies, per Co or Ir atom, are from rougher runs with fewer k-points, on the structure relaxed from parallel spins. With the two compared states relaxed and with the full k-points, the best other state lies 5.5 meV per Co or Ir atom higher. The list leaves out further states, from +18.3 up.", "It is a half-metal, with its gap in the majority spin.", "The run with the coupling has a gap of 0.16 eV, and the ground state has none without it, where one under 0.05 eV counts as none. With the coupling, single spins ended up to 41° from their starting order and axis, so its changes include that.", "With spin–orbit coupling, Ir's spin density can point many ways within each atom, and r²SCAN has no unique form for that. The run with it takes the locally collinear form, which follows the spin's direction at each point. The gap and Ir's spin can depend strongly on that choice, and on the code. The projected form, which is the DFT code's default and takes only the spin along one axis, tends to give narrower gaps, and the multicollinear form wider ones. None is known to be the most accurate.", "The integral of the spin density's size, whatever its direction, is 3.93 μB per formula unit with the coupling and 4.12 without it."]}}